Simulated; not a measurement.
{"formula": "V9Te8", "space_group": "P1", "property": "magnetic ground state among collinear orders", "method": {"name": "r²SCAN", "program": "dft", "known_error": "On insulators without a U in our tests, it told rightly whether a magnet has a net moment or is an antiferromagnet in 124 of 135, missed measured ordered moments by 0.4 μB on average, and gave an order to 9 of 22 that really have none. Its competing phases and elements may have used one too. Put on one zero, their energies agreed within 0.13 meV per atom in nine of ten, but about one magnetic run in fifty ended in another state."}, "notes": ["The moments are spins alone, and a site's is that within a sphere whose radius is about 0.4 of its atom's shortest bond.", "A label such as V1 counts that element's sites, in the structure's order.", "The values with spin–orbit coupling rest on a further run, with no atom moved and the spins started along c. All the others leave it out."], "caution": "Some of these results are doubtful; see the notes after them.", "values": {"magnetic_order": "antiferromagnetic", "kind_of_order_is_decided_in_this_method": true, "net_moment_μB_per_formula_unit": 0.0, "site_moments_μB": {"V1": [2.02, -2.02], "V2": [2.09, -2.09], "V3": [1.76, -1.76], "V4": [1.59, -1.59], "V5": [2.01, -2.01], "V6": [2.06, -2.06], "V7": [1.93, -1.93], "V8": [2.07, -2.07], "V9": [1.94, -1.94]}, "with_spin_orbit": {"sizes_of_spin_moments_μB": {"V": {"from": 1.59, "to": 2.09}}}, "without_it_on_the_same_k_points": {"sizes_of_spin_moments_μB": {"V": {"from": 1.59, "to": 2.09}}}, "list_of_orders": [{"order": "the ground state's order (spins opposed in all of the V6–V8 pairs at 2.60 Å, all of the V2–V8 pairs at 2.63 Å, all of the V3–V7 pairs at 2.64 Å, all of the V4–V9 pairs at 2.68 Å, all of the V1–V4 pairs at 2.71 Å, all of the V1–V9 pairs at 5.00 Å, all of the V5–V7 pairs at 5.06 Å and all of the V5–V8 pairs at 5.09 Å)", "energy_meV_per_magnetic_atom": -90}, {"order": "spins opposed in none of the V6–V8 pairs at 2.60 Å, all of the V2–V8 pairs at 2.63 Å, all of the V3–V7 pairs at 2.64 Å, all of the V4–V9 pairs at 2.68 Å, all of the V1–V4 pairs at 2.71 Å, none of the V1–V9 pairs at 5.00 Å, none of the V5–V7 pairs at 5.06 Å and none of the V5–V8 pairs at 5.09 Å", "energy_meV_per_magnetic_atom": -27}, {"order": "spins opposed in none of the V6–V8 pairs at 2.60 Å, none of the V2–V8 pairs at 2.63 Å, all of the V3–V7 pairs at 2.64 Å, all of the V4–V9 pairs at 2.68 Å, all of the V1–V4 pairs at 2.71 Å, none of the V1–V9 pairs at 5.00 Å, none of the V5–V7 pairs at 5.06 Å and none of the V5–V8 pairs at 5.09 Å", "energy_meV_per_magnetic_atom": 0}]}, "structure": {"cell": {"a": 7.33, "b": 7.308, "c": 7.928, "alpha": 74.07, "beta": 74.75, "gamma": 85.78}, "sites": [["V", "1a", 0, 0, 0], ["V", "1a", 0.0157, -0.0572, 0.5045], ["V", "1a", 0.0875, 0.7074, 0.8316], ["V", "1a", 0.0862, 0.7027, 0.2572], ["V", "1a", 0.1632, 0.4154, 0.0914], ["V", "1a", 0.1479, 0.4668, 0.5963], ["V", "1a", 0.3682, 0.7855, 0.9515], ["V", "1a", 0.3488, 0.777, 0.4615], ["V", "1a", 0.8004, 0.625, 0.1354], ["Te", "1a", 0.277, 0.0596, 0.664], ["Te", "1a", 0.2908, 0.0435, 0.1573], ["Te", "1a", 0.4331, 0.5114, 0.7615], ["Te", "1a", 0.4257, 0.5016, 0.259], ["Te", "1a", 0.7486, 0.908, 0.8334], ["Te", "1a", 0.7453, 0.8949, 0.3313], ["Te", "1a", 0.8984, 0.3563, 0.4244], ["Te", "1a", 0.8819, 0.3733, 0.9265]], "relaxed_in": "r²SCAN", "starting_structure": "a calculated one from the Materials Project"}, "ground_state": {"method": "r²SCAN", "program": "dft", "energy_above_hull_meV_per_atom": 62}, "notes_on_the_results": {"notes": ["By their coarse meshes of k-points, the list's energies can be several meV off.", "The crystal's relaxation moved far from the starting structure.", "Spins are opposed in all of the V6–V8 pairs at 2.60 Å and in all of the V2–V8 pairs at 2.63 Å.", "This is the lowest state found from 57 collinear starts. The list's distances and energies, per V, are from rougher runs with fewer k-points, on one structure close to the final one. With the two compared states relaxed and with the full k-points, this state lies 53 meV per V below the state that parallel spins led to. Some spins of a parallel start turned over by themselves, so there is no relaxed parallel state to compare with. The list leaves out further states, from +1.0 up. In the list, the states at −27 and 0 are metals.", "The ground state's band edges weren't searched for again with spin–orbit coupling, so its gap with that may be too wide.", "Without a U, the gap in r²SCAN of a compound with moments on an open d shell can be several times too narrow."]}}